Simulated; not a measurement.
{"formula": "HfVBr6", "space_group": "P-31m", "property": "magnetic ground state among collinear orders", "method": {"name": "r²SCAN+U+rVV10 (U = 1 eV on V)", "program": "dft", "known_error": "On oxides and halides with a U in our tests, it told rightly whether a magnet has a net moment or is an antiferromagnet in 158 of 184, missed measured ordered moments by 0.3 μB on average, and gave an order to 10 of 11 that really have none. Its competing phases and elements may have used any of our builds. Put on one zero, their energies agreed within 0.13 meV per atom in nine of ten, but about one magnetic run in fifty ended in another state."}, "notes": ["The moments are spins alone, and a site's is that within a sphere whose radius is about 0.4 of its atom's shortest bond.", "The values with spin–orbit coupling rest on a further run, with no atom moved and the spins started along c. All the others leave it out.", "In our tests on five chlorides and bromides, the gap in r²SCAN with a U was up to 1.5 eV too narrow."], "caution": "Some of these results are doubtful; see the notes after them.", "structure": {"cell": {"a": 6.594, "c": 6.38}, "sites": [["Hf", "1a", 0, 0, 0], ["V", "1b", 0, 0, 0.5], ["Br", "6k", 0.3157, 0, 0.2478]], "relaxed_in": "r²SCAN+U+rVV10 (U = 1 eV on V)", "starting_structure": "a calculated one, made by putting other elements into a structure from the Materials Project or the Crystallography Open Database and relaxing it with the learned potential PET-OMat"}, "values": {"magnetic_order": "antiferromagnetic", "kind_of_order_is_decided_in_this_method": true, "net_moment_μB_per_formula_unit": 0.0, "site_moments_μB": {"V": [2.49, -2.49]}, "with_spin_orbit": {"sizes_of_spin_moments_μB": {"V": 2.49}}, "without_it_on_the_same_k_points": {"sizes_of_spin_moments_μB": {"V": 2.49}}, "list_of_orders": [{"order": "the ground state's order (spins opposed in all of the V–V pairs at 6.40 Å and none at 6.59 Å)", "energy_meV_per_magnetic_atom": -18.5}, {"order": "spins opposed in all of the V–V pairs at 6.40 Å and 2/3 at 6.59 Å", "energy_meV_per_magnetic_atom": -18.1}, {"order": "spins opposed in none of the V–V pairs at 6.40 Å and 2/3 at 6.59 Å", "energy_meV_per_magnetic_atom": -0.2}, {"order": "parallel spins", "energy_meV_per_magnetic_atom": 0}]}, "ground_state": {"method": "r²SCAN+U+rVV10", "program": "dft", "energy_above_hull_meV_per_atom": 14}, "notes_on_the_results": {"notes": ["By their coarse meshes of k-points, the list's energies can be several meV off.", "Spins are opposed in all of the V–V pairs at 6.38 Å and in none at 6.59 Å. The spins form alternating (001) layers, 6.4 Å apart. With its spins parallel, the net moment is 3.00 μB per formula unit, which counts the spin outside the spheres too.", "This is the lowest state found from nine collinear starts. The list's distances and energies, per V, are from rougher runs with fewer k-points, on the structure relaxed from parallel spins. With the two compared states relaxed and with the full k-points, this state lies 18.9 meV per V below parallel spins. The list leaves out the state without moments, which lies at +2463."]}}